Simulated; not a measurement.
{"formula": "Sr3ScZn4", "space_group": "P4/mmm", "property": "optical response and colour of a metal", "method": {"name": "r²SCAN", "program": "dft", "known_error": "In our tests on 21 metals, its reflectance near 633 nm missed the measured one by 4 percentage points in the median, but by 19 to 28 in copper, TiN and AuAl₂, and in an earlier test by 38 in VN."}, "notes": ["The spectrum is that of independent particles, without local fields or spin–orbit coupling. The free electrons' damping isn't calculated, but taken as 0.1 eV. The transitions between bands are smeared by 0.1 eV, and their lifetimes, which would smooth peaks and dips, are left out.", "A reflectance is a flat surface's at normal incidence, and the colour is that of its mirror reflection in daylight. They and ε are means over polarisations. The film is free-standing and has that mean ε, and the sunlight is AM1.5G. The sphere is far smaller than the wavelength, and a value for a range is a mean over photon energy.", "The lowest plasmon is taken as the first energy at which ε₁ rises through zero with an ε₂ under 2, or under 5 if that zero is sharp. The strongest peak of energy loss can lie far higher. Over 8 eV ε₁ often grazes zero, so the plasmon can be many eV wide, and another zero could have counted. Its energy hasn't been tested against measurement."], "values": {"unscreened_plasma_energy_of_free_electrons_eV": 3.72, "least_unscreened_plasma_energy_over_polarisations_eV": 1.84, "polarisation_of_plasmon_and_onset": "across c", "lowest_plasmon_eV": 11.01, "interband_onset_eV": null, "reflectance_percent": {"450 nm": 53, "550 nm": 51, "633 nm": 53, "650 nm": 54}, "permittivity_at_633_nm": {"ε1": -4.2, "ε2": 10}, "interband_ε2": {"0.5 eV": 119, "0.75 eV": 53, "1 eV": 26, "1.25 eV": 16, "1.5 eV": 12, "2 eV": 9.9, "3 eV": 6.4, "5 eV": 4.5}, "plasmonic_quality_−ε1/ε2_at_633_nm": 0.42, "colour_CIELAB": {"L*": 77, "a*": 1, "b*": -1, "C*": 2}, "sunlight_absorbed_by_an_opaque_piece_percent": 36, "daylight_through_a_10_nm_film_percent": 38, "width_of_hyperbolic_range_eV": 0.0, "absorption_of_a_small_sphere_in_water_um2_per_um3": {"400 to 700 nm": 30, "700 to 1350 nm": 7.2}, "mean_interband_ε2_from_800_to_2500_nm": 39}, "structure": {"cell": {"a": 3.701, "c": 15.139}, "sites": [["Sr", "1a", 0, 0, 0], ["Sr", "2g", 0, 0, 0.2665], ["Sc", "1b", 0, 0, 0.5], ["Zn", "2h", 0.5, 0.5, 0.1318], ["Zn", "2h", 0.5, 0.5, 0.4113]], "relaxed_in": "r²SCAN", "starting_structure": "a guess, made by putting other elements into a known structure and scaling its cell"}, "ground_state": {"method": "r²SCAN", "program": "dft", "energy_above_hull_meV_per_atom": 100, "magnetic_order": "none"}, "notes_on_the_results": {"notes": ["The free electrons' plasma energy is 3.72 eV (4.4 across c and 1.8 along c). The plasmon is given for light polarised across c, where the crystal conducts best. With the transitions between bands, the lowest plasmon lies at 11.01 eV, where that polarisation's ε₁ rises through zero and ε₂, with the free electrons' part, is 0.42.", "For light polarised across c, the ε₂ of the transitions between bands is already over 1 at 0.3 eV, the lowest energy that is looked at, so no onset is given. A clear window, in which it stays under 1 just above the plasmon, is looked for only where the plasmon lies under 5 eV.", "The absorption of a small sphere of it in water has no strong, clear peak between 0.5 and 5 eV, but rises to 104 μm² per μm³ by 5 eV. The sphere's plasmon needs ε₁ near −3.5 and a small ε₂.", "From 0.3 eV, the lowest energy that is looked at, to 0.54 eV, ε₁ is negative for one polarisation and positive for another. But to count as hyperbolic it has to be larger in size than ε₂ in both, and no such range is 0.05 eV wide. Within that stretch it comes nearest at 0.36 eV, where ε is −97 + 125i across c and 95 + 125i along c."]}, "run_times": {"this_property": ["r²SCAN single point with independent-particle optics (8 atoms, 288 k-points, 127 bands, k·p interpolation between the k-points): 53 s on 4 vCPUs (AMD EPYC)."]}}